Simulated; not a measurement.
{"formula": "LaSiAs3", "space_group": "Pbca", "property": "plasma frequency and Fermi velocity", "method": {"name": "r²SCAN", "program": "The DFT code and BoltzTraP2 26.3.1", "known_error": "In our tests on 28 metals, its plasma frequencies missed the measured ones by 13% in the median and were mostly too high, most of all in the magnets Fe and FeSn, at 1.7 and 2.6 times the measured."}, "notes": ["BoltzTraP2 interpolated the bands from 759 irreducible k-points. The sums over the Fermi surface are at 300 K, without spin–orbit coupling. The plasma frequency is Drude's, unscreened. All electrons are taken to have one mean free path λ, which isn't calculated. Correlations that make electrons heavier are left out.", "The remaining notes are on the crystal's structure and ground state.", "A real form can lie above another if it is made at high pressure or temperature. DFT can also misrank two forms, as r²SCAN puts rutile above anatase, and hcp Co above bcc."], "values": {"plasma_frequency_eV": 3.91, "rms_fermi_velocity_1e5_m_per_s": 7.61, "resistivity_times_mean_free_path_1e-16_ohm_m2": 30.4, "lowest_plasma_frequency_eV": 0.71, "highest_plasma_frequency_eV": 4.78, "resistivity_times_mean_free_path_along_best_axis_1e-16_ohm_m2": 20.6, "resistivity_times_mean_free_path_along_worst_axis_1e-16_ohm_m2": 299}, "structure": {"cell": {"a": 5.942, "b": 26.599, "c": 6.026}, "sites": [["La", "8c", 0.0014, 0.091, -0.0003], ["Si", "8c", 0.0837, 0.7073, 0.9141], ["As", "8c", 0.0034, 0.1255, 0.4953], ["As", "8c", 0.0216, 0.2119, 0.9593], ["As", "8c", 0.2497, 0.0002, 0.2505]], "relaxed_in": "r²SCAN", "starting_structure": "a measured one from the Crystallography Open Database"}, "ground_state": {"method": "r²SCAN", "program": "dft", "energy_above_hull_meV_per_atom": 48, "magnetic_order": "none"}, "notes_on_the_results": {"notes": ["The plasma frequency is 4.78 eV along c, 4.74 along a and 0.71 along b, with a root mean square of 3.91. On their own k-mesh, these sums have 0.24 states per eV and atom at the Fermi level.", "The resistivity times λ is 20.6 × 10⁻¹⁶ Ω m² along c, 21.4 along a and 299 along b, with a harmonic mean of 30.4.", "The remaining notes are on the crystal's structure and ground state.", "Another structure of this formula, one from the Materials Project in space group Pna2_1, lies 42 meV per atom below the crystal."]}, "run_times": {"this_property": ["r²SCAN single point with band energies, 10 runs (40 atoms, 50 k-points): from 42 s (bands at 30 k-points) to 5.0 min (bands at 320 k-points) on 16 vCPUs, summing to 32 min.", "BoltzTraP2, band interpolation and Boltzmann transport, 5 runs (40 atoms, 16 bands): from 6 s (30 irreducible k-points) to 14 s (759 irreducible k-points) on 4 vCPUs (AMD EPYC), summing to 43 s.", "Together these used 8.7 vCPU-hours."]}}